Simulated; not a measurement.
{"formula": "NaAu(CN3S2)2·3H2O", "space_group": "P-1", "property": "effective masses", "method": {"name": "r²SCAN+rVV10 without spin–orbit coupling or phonons, as the bare bands' conductivity masses, averaged over each edge's carriers at 300 K", "program": "The DFT code and BoltzTraP2 26.3.1"}, "notes": ["A carrier's mass is the harmonic mean over directions.", "The distance to the next band is the least at one k-point, among the states within 0.1 eV of the edge.", "Spin–orbit coupling on its heavy atoms can change the masses markedly.", "Values are capped at 50 mₑ. A heavier mass is only rough, and the interpolation's noise can make it far too light.", "Coordinates of k are in the reciprocal axes of the conventional cell.", "The remaining notes are on the crystal's structure and ground state.", "In our tests on compounds of Rh, Ir, Pd, Pt or Au with oxygen or a halogen, the gap in r²SCAN+rVV10 was typically 30 to 50% narrower than HSE06's, which may itself be too wide."], "caution": "Some of these results are doubtful; see the notes after them.", "structure": {"cell": {"a": 3.647, "b": 12.289, "c": 13.911, "alpha": 101.39, "beta": 92.59, "gamma": 98.99}, "sites": [["Na", "2i", 0.2148, 0.2835, 0.3777], ["Au", "2i", 0.184, 0.3887, 0.9683], ["C", "2i", 0.0442, 0.7319, 0.2565], ["C", "2i", 0.2518, 0.2395, 0.1262], ["O", "2i", 0.2186, 0.5914, 0.6453], ["O", "2i", 0.338, 0.3796, 0.5461], ["O", "2i", 0.3411, 0.8377, 0.5923], ["N", "2i", 0.1168, 0.7541, 0.3546], ["N", "2i", 0.2641, 0.1956, 0.2065], ["N", "2i", 0.3124, 0.8568, 0.3885], ["N", "2i", 0.3548, 0.0927, 0.1863], ["N", "2i", 0.3989, 0.9169, 0.3253], ["N", "2i", 0.4113, 0.0535, 0.0972], ["H", "2i", 0.1802, 0.328, 0.5798], ["H", "2i", 0.2554, 0.5183, 0.6075], ["H", "2i", 0.2126, 0.5811, 0.7125], ["H", "2i", 0.353, 0.8598, 0.5289], ["H", "2i", 0.4093, 0.9087, 0.6396], ["H", "2i", 0.4118, 0.6221, 0.429], ["S", "2i", 0.1504, 0.3713, 0.1296], ["S", "2i", 0.2131, 0.3923, 0.804], ["S", "2i", 0.2303, 0.846, 0.2108], ["S", "2i", 0.3523, 0.1475, 0.026]], "relaxed_in": "r²SCAN+rVV10", "starting_structure": "a measured one from the Crystallography Open Database"}, "values": {"electron_mass_mₑ": 3.4, "electron_masses_by_direction_mₑ": {"along a": 1.2, "at 8° from the normal to the ac plane": 26, "at 3° from the normal to the ab plane": "over 50"}, "electron_density_of_states_mass_mₑ": 4.6, "effective_density_of_conduction_states_at_300_K_per_cm3": 2.4e+20, "conduction_bottom_at": "zone-boundary point k = (−0.5, 0.5, 0.5)", "distance_to_the_next_conduction_band_eV": 0.04, "hole_mass_mₑ": 7.5, "hole_masses_by_direction_mₑ": {"at 2° from a": 2.7, "at 7° from b": 30, "normal to the ab plane": "over 50"}, "hole_density_of_states_mass_mₑ": 7.7, "effective_density_of_valence_states_at_300_K_per_cm3": 5.4e+20, "valence_top_at": "zone-boundary point k = (0, 0, 0.5)", "distance_to_the_next_valence_band_eV": 0.01}, "ground_state": {"method": "r²SCAN+rVV10", "program": "dft", "energy_above_hull_meV_per_atom": 243, "magnetic_order": "none"}, "notes_on_the_results": {"notes": ["Electrons, whose edge lies at the zone-boundary point k = (−0.5, 0.5, 0.5): 1.18 mₑ along a, 26.2 at 8° from the normal to the ac plane and 240 at 3° from the normal to the ab plane, with a harmonic mean of 3.37. Their density-of-states mass, with all bands and valleys, is 4.56 mₑ. At the edge's own wavevector, the next band lies 0.15 eV higher. Among the states within 0.1 eV of the edge, that vertical distance falls to about 0.04 eV.", "Holes, whose edge lies at the zone-boundary point k = (0, 0, 0.5): 2.74 mₑ at 2° from a, 29.8 at 7° from b and 8000 normal to the ab plane, with a harmonic mean of 7.52. Their density-of-states mass, with all bands and valleys, is 7.74 mₑ. At the edge's own wavevector, the next band lies 0.03 eV lower. Among the states within 0.1 eV of the edge, that vertical distance falls to about 0.01 eV.", "HSE06 puts the valence top at zone-boundary point k = (0, 0.5, 0), so the holes' masses may differ from these."], "on_the_method": {"known_error": "We have no test on bands as narrow as its electrons' and holes', whose masses depend strongly on the functional, and whose real carriers often hop as small polarons."}}, "run_times": {"this_property": ["r²SCAN+rVV10 single point with band energies, 6 runs (46 atoms, 20 k-points): from 12 s (bands at 1 k-point) to 67 s (bands at 320 k-points) on 16 vCPUs (AMD EPYC), summing to 4.1 min.", "BoltzTraP2, band interpolation and Boltzmann transport (46 atoms, 8 bands, 483 irreducible k-points): 9 s on 4 vCPUs (Intel Xeon).", "Together these used 67 vCPU-minutes."]}}